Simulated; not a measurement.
{"film": "amorphous InGaZnO₄ of low density (5.53 g/cm³)", "defect": "an oxygen vacancy", "method": "Plane-wave PAW DFT in VASP 6.6.1, with the potentials In_d, Ga_d_GW, Zn, O and H, at 450 eV, in a periodic amorphous cell of about 72 metal atoms, made self-consistent at the one k-point (¼, ¼, ¼). Each run begins with a rough one in PBEsol, which in a charged cell gives a BRMIX warning, as it starts from neutral atoms. Every run is a single point at a structure that r²SCAN relaxed in our DFT code, in a cell that a learned potential had quenched. A defect's structure is a minimum from a search about one site. It needn't be the lowest there, nor its charge the stable one. The cell has one defect for about 100 O, and a uniform background cancels any charge. Its O are matched to the perfect film's by the least movement, which also names any vacant site, and a distance from the defect is from the nearest of that site and its H. r²SCAN and LAK are meta-GGAs, and HSE06 is a screened hybrid. A quadrupole coupling, as NMR sees it, is C_Q = eQV_zz/h, where V_zz is the largest principal value in size of the electric field gradient at the nucleus, with the atoms at rest and no spin. η is that tensor's asymmetry, from 0 to 1, and near 1 the sign of C_Q means little. Q is 2.85783 for ²H, −25.58 for ¹⁷O, 772 for ¹¹⁵In, 107 for ⁷¹Ga and 122 for ⁶⁷Zn, in mb (Pyykkö, Mol. Phys. 116, 1328, 2018), the last good to 8%. The cores are frozen, so their polarisation is left out. The atoms described are any H, any hydroxyl's O, the nearest metal to any H on metal and, where electrons are trapped, the nearby metal or pair of metals whose spheres gain most s electrons in r²SCAN. Beside an H, those must also match the metals that hold the electrons in our DFT code. If that leaves no O or no metal, the most changed one is added, which is that within 4 Å whose 1s level the defect moves most, up or down. In, Ga and Zn count as bonded to O within 2.65, 2.35 and 2.5 Å, and to H within 2.45, 2.2 and 2.25, and H to O within 1.3.", "film's_making": "The film is modelled by 8 cubic, periodic and stoichiometric cells of 168 atoms, with no surface and no hydrogen of their own. A learned potential cooled each from a melt, at 10 K/ps from 1,900 to 700 K, in a swollen box that it then released, which left it less dense, with wider voids. r²SCAN relaxed the cells to zero pressure, though a cube keeps a shear stress of about 1 GPa, and aged them: it put a vacancy (neutral, and +2) or a proton at each O, or a hydride beside each metal atom, relaxed, undid that and relaxed again, and kept any form that was over 0.04 eV lower with no O–O or metal–metal bond. A wider search can still find lower ones. A sputtered or ALD film isn't made so, and its structure may differ.", "known_errors": "Against PySCF's r²SCAN with all electrons in 11 small molecules, the gradients at In, Ga and Zn were on average 10 to 12% too small with the usual potentials, and 2 to 4% with semicore ones, which free the next s and p shells. With either they were about 4% too small at O, and 3% too large at H. In four cells of amorphous InGaZnO₄, semicore potentials raised In's by 10%, Ga's by 9% and Zn's by 4%. No value here is corrected for that. In five defects' cells with the usual potentials, a cutoff of 600 eV or four k-points moved an element's in r²SCAN by under 1% on average. No larger cell was tried, and no second code has repeated a film.", "lab_check": "Against seven measured couplings of Zn, Ga and O in crystalline oxides and hydroxides, r²SCAN's median miss was 20%, which misses our bar of 15%, LAK's 20% and HSE06's 18%. r²SCAN's were 20 to 26% too small at three Ga, 43% at the one Zn, and up to 17% too large at three O. With semicore potentials, which we tried afterwards, its median miss was 18%. We found none at In or H, or in a film.", "series": "Quadrupole couplings: oxygen vacancies in amorphous InGaZnO₄ of low density (5.53 g/cm³)", "cell": {"name": "cell 3, site 116", "atoms_with_no_defect": "In24 Ga24 Zn24 O96", "side_Å": 13.13, "film's_density_g/cm³": 5.53}, "charge": "0", "metals_about_the_vacant_site_in_the_perfect_film": "GaZn2", "atoms_within_4_Å_of_the_defect_or_described_below,_by_their_numbers_in_this_cell,_xyz_in_Å": "the vacant site: 0.00 0.00 0.00; Zn 60: 1.08 1.16 -0.56; Ga 45: 0.48 0.44 1.75; Zn 54: 0.66 -2.26 -0.86; O 104: 2.09 -0.99 -1.05; O 158: -1.32 0.84 2.23; O 163: 0.75 -1.25 2.49; O 134: 0.99 3.08 -0.31; O 100: -0.37 -3.24 0.32; Zn 53: -0.56 -2.51 2.04; O 78: 1.67 1.44 -2.49; O 80: 1.77 1.34 2.83; O 114: -0.26 -2.32 -2.79; Ga 47: 3.61 -1.28 -0.02; In 9: 2.30 -0.45 -3.10; O 136: -2.56 -2.17 2.10; O 119: 3.60 -0.46 1.60; Zn 66: -2.56 -0.37 3.01", "about_this_form": ["In r²SCAN this form's highest filled level lies over the conduction edge or within 0.3 eV of it, so in a larger cell the band may take its electrons."], "nuclei": [{"nucleus": "¹⁷O of atom 104", "is": "the most changed O within 4 Å", "neighbours_(and_how_many_O_each_metal_has)": "Ga at 1.85 Å (4 O), Zn at 1.92 Å (4 O), In at 2.14 Å (5 O), Zn at 2.42 Å (3 O)", "from_the_defect_Å": 2.54, "in_the_perfect_film": "Ga at 1.82 Å (4 O), Zn at 1.99 Å (4 O), In at 2.09 Å (5 O)", "moved_from_there_Å": 0.22, "in_the_perfect_film_in_r²SCAN": {"C_Q_MHz": 4.78, "η": 0.72}, "C_Q_MHz": {"r²SCAN": 3.79, "LAK": 3.67, "HSE06": 4.08}, "η": {"r²SCAN": 0.61, "LAK": 0.6, "HSE06": 0.59}}, {"nucleus": "⁷¹Ga of atom 45", "is": "a metal with a share of the trapped electrons", "neighbours": "O at 1.86, 1.91 and 1.91 Å; nearest metal Zn at 2.49 Å", "from_the_defect_Å": 1.87, "in_the_perfect_film": "O at 1.83, 1.83, 1.85 and 1.85 Å; nearest metal Zn at 3.03 Å", "moved_from_there_Å": 0.3, "s_electrons_gained_in_r²SCAN": 0.1, "in_the_perfect_film_in_r²SCAN": {"C_Q_MHz": -7.4, "η": 0.57}, "C_Q_MHz": {"r²SCAN": -14.7, "LAK": -15.5, "HSE06": -16.4}, "η": {"r²SCAN": 0.41, "LAK": 0.37, "HSE06": 0.35}}, {"nucleus": "⁶⁷Zn of atom 60", "is": "a metal with a share of the trapped electrons", "neighbours": "O at 1.94, 2.04 and 2.42 Å; nearest metal Ga at 2.49 Å", "from_the_defect_Å": 1.68, "in_the_perfect_film": "O at 1.87, 1.88 and 1.93 Å; nearest metal Ga at 3.03 Å", "moved_from_there_Å": 0.42, "s_electrons_gained_in_r²SCAN": 0.05, "in_the_perfect_film_in_r²SCAN": {"C_Q_MHz": 52.8, "η": 0.32}, "C_Q_MHz": {"r²SCAN": 42.2, "LAK": 42.9, "HSE06": 43.4}, "η": {"r²SCAN": 0.3, "LAK": 0.32, "HSE06": 0.36}}], "other_atoms_within_4_Å": {"columns": "the atom (and its neighbours), its distance from the defect in Å, C_Q in MHz in the perfect film in r²SCAN, the same here in r²SCAN, LAK and HSE06, and η here in r²SCAN", "rows": ["Zn 54 (4 O) 2.50 22.0 -31.2 -31.4 -33.0 0.43", "O 158 (InGaZn) 2.73 5.53 5.49 5.01 5.77 0.44", "O 163 (GaZn2) 2.88 4.63 4.59 4.23 4.81 0.55", "O 134 (InGaZn) 3.25 4.46 3.90 3.55 4.17 0.58", "O 100 (GaZn2) 3.27 5.06 5.13 4.75 5.30 0.42", "Zn 53 (4 O) 3.28 28.6 30.0 30.4 30.6 0.60", "O 78 (InZn3) 3.33 1.93 1.97 1.82 2.05 0.39", "O 80 (Ga2Zn) 3.60 4.79 4.98 4.71 5.14 0.25", "O 114 (GaZn3) 3.64 1.78 2.08 1.93 2.17 0.62", "Ga 47 (4 O) 3.83 -11.2 -9.5 -9.5 -9.8 0.74", "In 9 (5 O) 3.89 -166 -222 -219 -235 0.35", "O 136 (InZn3) 3.95 1.42 1.86 1.80 1.94 0.62", "O 119 (Ga3) 3.97 4.41 4.51 4.25 4.66 0.65", "Zn 66 (4 O) 3.97 -19.8 -20.8 -21.1 -22.1 0.16"]}, "run_times": ["r²SCAN ground state, with core levels and field gradients, in VASP, 2 runs (167 to 168 atoms): 698 to 896 s each on 16 vCPUs (AMD EPYC, Intel Xeon).", "LAK ground state, with core levels and field gradients, in VASP (167 atoms): 982 s on 16 vCPUs (AMD EPYC).", "HSE06 ground state, with core levels and field gradients, in VASP (167 atoms): 3,698 s on 16 vCPUs (AMD EPYC)."]}